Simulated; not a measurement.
{"formula": "Gd3UO7", "space_group": "P-1", "property": "band gap", "method": {"name": "HSE06, without phonons or spin–orbit coupling", "program": "dft", "known_error": "We have no test on such magnets, and in our tests on four magnetic dioxides of actinides HSE06 missed the measured gap by 0.3 eV on average."}, "notes": ["The least direct gap is taken within one spin.", "Spin–orbit coupling, which is left out, splits a partly filled f shell, and may change this gap markedly.", "Coordinates of k are in the reciprocal axes of the conventional cell.", "The remaining notes are on the crystal's structure and ground state.", "The ground state's moments on uranium are the spins alone, without the orbital moments that spin–orbit coupling brings. The real moments on uranium, and their order, may be quite different, or they may vanish.", "r²SCAN+U can choose the wrong magnetic order, or give one to a crystal that really has none."], "caution": "The crystal's structure or ground state is in some doubt; see the notes after the results.", "values": {"band_gap_eV": 3.48, "gap_type": "indirect, but nearly direct", "valence_top_at": "Γ", "conduction_bottom_at": "zone-boundary point k = (0.5, 0, 0)", "least_direct_gap_eV": 3.49, "least_direct_gap_at": "zone-boundary point k = (0.5, 0, 0)", "band_gap_with_spin_orbit_eV": null, "sizes_of_the_largest_moments_within_atomic_spheres_μB": {"Gd": 6.88, "U": 0.86}}, "structure": {"cell": {"a": 6.58, "b": 6.64, "c": 7.823, "alpha": 89.4, "beta": 72.93, "gamma": 81.15}, "sites": [["Gd", "2i", 0.0059, 0.5379, 0.2486], ["Gd", "2i", 0.4622, 0.2737, 0.382], ["Gd", "2i", 0.4805, 0.2634, 0.8908], ["U", "1a", 0, 0, 0], ["U", "1b", 0, 0, 0.5], ["O", "2i", 0.0735, 0.2923, 0.0164], ["O", "2i", 0.084, 0.3011, 0.4501], ["O", "2i", 0.1088, 0.8654, 0.2205], ["O", "2i", 0.3196, 0.9281, 0.4761], ["O", "2i", 0.3528, 0.9368, 0.8769], ["O", "2i", 0.3555, 0.4412, 0.6681], ["O", "2i", 0.3652, 0.4511, 0.153]], "relaxed_in": "r²SCAN+U (U = 1 eV on uranium)", "starting_structure": "a guess, made by putting other elements into another crystal's structure, and relaxing or resizing it with learned potentials"}, "ground_state": {"method": "r²SCAN+U", "program": "dft", "energy_above_hull_meV_per_atom": 0, "band_gap_eV": 2.28, "band_gap_with_spin_orbit_eV": 2.0, "magnetic_order": "ferrimagnetic", "kind_of_order_is_decided_in_this_method": false}, "notes_on_the_results": {"notes": ["Both edges belong to the majority spin.", "HSE06 with spin–orbit coupling isn't set up here for magnets. The change that the coupling makes in r²SCAN+U would leave a gap of 3.20 eV, but what it does to this partly filled shell there needn't hold in HSE06.", "The remaining notes are on the crystal's structure and ground state.", "The magnetic order is undecided, since the lowest states are too close to rank with confidence."]}, "run_times": {"this_property": ["HSE06 single point with band energies, 2 runs (22 atoms, 24 k-points, bands at 5 k-points, spin-polarised): 7.1 to 17 min each on 16 vCPUs.", "PBEsol+U single point, 2 runs (22 atoms, 12 k-points, spin-polarised): 51 s to 3.8 min each on 4 vCPUs (Intel Xeon).", "PBEsol+U search for the lowest filling of the orbitals (22 atoms, 12 k-points, spin-polarised, light settings): 3.3 min on 4 vCPUs (Intel Xeon).", "Together these used 7.0 vCPU-hours."]}}